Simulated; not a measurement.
{"formula": "C12H16Fe2N4O2S2", "space_group": "Cc", "property": "Mössbauer parameters", "of": {"nucleus": "57Fe"}, "method": {"name": "r²SCAN+rVV10", "program": "dft", "known_error": "In our tests its isomer shifts missed 37 measured ones by 0.07 mm/s on average, and its splittings were typically a quarter off, but far more in FeSi, FeP and FeSe and where d orbitals are nearly degenerate."}, "notes": ["The parameters are for atoms at rest. Velocities are for the γ ray of 14.41 keV. The splitting has the sign of eQVzz, for the excited level's tabulated quadrupole moment Q of +160 mb (Stone, IAEA, INDC(NDS)-0833, 2021). A site's number counts its element's sites in the structure's order.", "The isomer shift is against α-iron, at room temperature, from the density at the nucleus by a straight line that is fitted to the measured shifts of 37 sites.", "The remaining notes are on the crystal's structure and ground state.", "In a crystal of molecules, the gap in r²SCAN+rVV10 was typically 35 to 45% narrower than by G₀W₀ in our tests."], "caution": "The crystal's structure or ground state is in some doubt; see the notes after the results.", "structure": {"cell": {"a": 8.296, "b": 14.388, "c": 13.998, "beta": 100.14}, "sites": [["N", "4a", 0, 0.0132, 0], ["N", "4a", 0.0461, 0.3825, 0.3044], ["N", "4a", 0.2928, 0.4055, 0.7903], ["N", "4a", 0.3581, 0.1561, 0.9863], ["H", "4a", 0.0054, 0.288, 0.6697], ["H", "4a", 0.0788, 0.4138, 0.5092], ["H", "4a", 0.062, 0.0806, 0.6121], ["H", "4a", 0.1745, 0.0899, 0.5154], ["H", "4a", 0.1636, 0.2066, 0.2159], ["H", "4a", 0.3377, 0.5199, 0.7113], ["H", "4a", 0.2972, 0.1306, 0.7618], ["H", "4a", 0.3465, 0.2949, 0.144], ["H", "4a", 0.2891, 0.1122, 0.1944], ["H", "4a", 0.3705, 0.0159, 0.7899], ["H", "4a", 0.4497, 0.0634, 0.0947], ["H", "4a", 0.4016, 0.0708, 0.6799], ["H", "4a", 0.402, 0.0162, 0.9756], ["H", "4a", 0.4107, 0.412, 0.6732], ["H", "4a", 0.469, 0.3709, -0.0013], ["H", "4a", 0.5129, 0.4671, 0.7813], ["Fe", "4a", 0.0997, 0.2941, 0.9105], ["Fe", "4a", 0.3574, 0.3077, 0.4172], ["C", "4a", 0.0541, 0.0761, 0.5334], ["C", "4a", 0.1157, 0.359, 0.0157], ["C", "4a", 0.1671, 0.3536, 0.3505], ["C", "4a", 0.216, 0.3636, 0.8383], ["C", "4a", 0.2587, 0.2127, 0.9594], ["C", "4a", 0.3072, 0.2753, 0.5276], ["C", "4a", 0.2883, 0.1794, 0.2308], ["C", "4a", 0.3939, 0.4536, 0.7359], ["C", "4a", 0.3957, 0.0817, 0.7563], ["C", "4a", 0.4081, 0.2472, 0.1988], ["C", "4a", 0.4435, 0.4167, 0.467], ["C", "4a", 0.4519, 0.0766, 0.0182], ["O", "4a", 0.1252, 0.4022, 0.0868], ["O", "4a", 0.2765, 0.2538, 0.6025], ["S", "4a", 0.0119, 0.1836, 0.8005], ["S", "4a", 0.3368, 0.1601, 0.3624]], "relaxed_in": "r²SCAN+rVV10", "starting_structure": "a measured one from the Crystallography Open Database"}, "values": {"sites": {"Fe1": {"isomer_shift_mm_per_s": -0.17, "quadrupole_splitting_mm_per_s": -1.01, "Vzz_1e21_V_per_m2": -5.96, "asymmetry": 0.31, "Vzz_axis": "towards a neighbouring C"}, "Fe2": {"isomer_shift_mm_per_s": -0.16, "quadrupole_splitting_mm_per_s": -0.97, "Vzz_1e21_V_per_m2": -5.78, "asymmetry": 0.18, "Vzz_axis": "towards a neighbouring C"}}, "mean_isomer_shift_mm_per_s": -0.16}, "ground_state": {"method": "r²SCAN+rVV10", "program": "dft", "energy_above_hull_meV_per_atom": 294, "magnetic_order": "none"}, "notes_on_the_results": {"notes": ["By Löwdin's projections, Fe1's d orbitals hold 6.90 electrons, and dxy + dx²−y² − (dxz + dyz)/2 − dz² is −0.22, with z along the axis of Vzz; Fe2's d orbitals hold 6.90 electrons, and dxy + dx²−y² − (dxz + dyz)/2 − dz² is −0.22, with z along the axis of Vzz. These counts move charge from anions to cations, so they compare only between sites with like neighbours, and to about 0.03 electron. A positive imbalance makes Vzz more positive, but uneven p orbitals, which aren't counted, often outweigh it.", "The remaining notes are on the crystal's structure and ground state.", "The crystal's relaxation moved far from the starting structure.", "Its volume ends 8% smaller than in the measured structure from which it began. The calculation leaves out thermal and zero-point expansion."]}, "run_times": {"this_property": ["r²SCAN+rVV10 single point with electric field gradients (76 atoms, 60 k-points): 73 s on 16 vCPUs (Intel Xeon).", "r²SCAN+rVV10 single point (76 atoms, 60 k-points): 2.0 min on 16 vCPUs (Intel Xeon).", "Together these used 51 vCPU-minutes."]}}